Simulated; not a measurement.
{"formula": "LuB12", "space_group": "Fm-3m", "property": "plasma frequency and Fermi velocity", "method": {"name": "r²SCAN", "program": "The DFT code and BoltzTraP2 26.3.1", "known_error": "In our tests on 28 metals, its plasma frequencies missed the measured ones by 13% in the median and were mostly too high, most of all in the magnets Fe and FeSn, at 1.7 and 2.6 times the measured."}, "notes": ["BoltzTraP2 interpolated the bands from 73 irreducible k-points. The sums over the Fermi surface are at 300 K, without spin–orbit coupling. The plasma frequency is Drude's, unscreened. All electrons are taken to have one mean free path λ, which isn't calculated. Correlations that make electrons heavier are left out."], "values": {"plasma_frequency_eV": 5.42, "rms_fermi_velocity_1e5_m_per_s": 10.9, "resistivity_times_mean_free_path_1e-16_ohm_m2": 18.3}, "measured": ["The measured plasma energy is 4.9 eV, at 20 K, by infrared reflectivity and ellipsometry, on a single crystal (Teyssier et al., arXiv:0806.3850, 2008).", "Measured: plasma energy 4.9 eV (fit to optical spectra)."], "structure": {"cell": {"a": 7.443}, "sites": [["Lu", "4a", 0, 0, 0], ["B", "48i", 0.5, 0.1692, 0.1692]], "relaxed_in": "r²SCAN", "starting_structure": "a calculated one from the Materials Project"}, "ground_state": {"method": "r²SCAN", "program": "dft", "energy_above_hull_meV_per_atom": 0, "magnetic_order": "none"}, "run_times": {"this_property": ["r²SCAN single point with band energies, 2 runs (13 atoms, 432 k-points): 5 s (bands at 35 k-points) and 5 s (bands at 73 k-points) on 4 vCPUs (AMD EPYC).", "r²SCAN single point with band energies (13 atoms, 432 k-points, bands at 320 k-points): 7 s on 16 vCPUs (AMD EPYC).", "BoltzTraP2, band interpolation and Boltzmann transport, 2 runs (13 atoms, 2 bands): 5 s (35 irreducible k-points) and 6 s (73 irreducible k-points) on 4 vCPUs (Intel Xeon).", "Together these used 3.3 vCPU-minutes."]}}